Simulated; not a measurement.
{"formula": "Ni2ZrGe", "space_group": "P6_3/mmc", "property": "magnetic moments under pressure", "method": {"name": "r²SCAN, from cells of slightly less and more volume with the shape and atoms relaxed, at 0 K", "program": "dft", "known_error": "In our tests of r²SCAN on three strongly magnetic metals, the net moment's fall with pressure was within 12% of the measured one in two of them, but three times too small in YFe₂, and in 29 crystals whose d ln m/d ln V was 1 or more, another meta-GGA found no magnetic order in half, and typically differed by a factor of two in the rest."}, "caution": "The crystal's structure or ground state is in some doubt; see the notes after the results.", "values": {"log_moment_slope_with_log_volume": 4.22, "hydrostatic_bulk_modulus_GPa": 175}, "structure": {"cell": {"a": 4.029, "c": 8.104}, "sites": [["Ni", "4f", "1/3", "2/3", 0.5847], ["Zr", "2c", "1/3", "2/3", 0.25], ["Ge", "2a", 0, 0, 0]], "relaxed_in": "r²SCAN", "starting_structure": "a calculated one from the Alexandria database"}, "ground_state": {"method": "r²SCAN", "program": "dft", "energy_above_hull_meV_per_atom": 32, "magnetic_order": "ferromagnetic", "kind_of_order_is_decided_in_this_method": false}, "notes_on_the_results": {"notes": ["With 2% less and more volume (steps of 0.02 in ln V), and the shape and atoms relaxed, in the same magnetic order, the pressure changes by +3.65 and −3.34 GPa, which is a bulk modulus of 175 GPa. Each 1% of volume changes a by 0.29% and c by 0.41%.", "The integral of the spin density's size, which is 0.08 μB per atom, changes by −8.97% when squeezed and by +7.91% when stretched, so d ln m/d ln V is 4.22. The net moment changes by −0.022 and +0.019 μB per formula unit.", "The remaining notes are on the crystal's structure and ground state.", "The magnetic order is undecided, since the lowest states are too close to rank with confidence. DFT often gives a metal weak moments that the real one lacks, so this one's may not be real."]}, "run_times": {"this_property": ["r²SCAN relaxation in a fixed cell, 5 runs (8 atoms, 864 k-points, spin-polarised): from 10 s (2 steps) to 31 s (3 steps) on 16 vCPUs, summing to 89 s."]}}